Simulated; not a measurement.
{"formula": "Mg3Au2", "space_group": "P-3m1", "property": "Bader charges", "method": {"name": "r²SCAN, with Bader's analysis of the density", "program": "our DFT code", "known_error": "In our tests on over 100 crystals, our DFT code's and VASP's mean charges of an element differed by 0.01 e in the median, and by about 0.3 e at most, in perchlorates, where our DFT code's match a calculation with all the electrons."}, "notes": ["A Bader charge is not an oxidation state: in a salt it's usually smaller, and in an alloy it also counts how the atoms share the space.", "Our own script averages the atoms' charges, and gives any maximum of the density on a bond between two like atoms of a non-metal or metalloid to those atoms.", "Electrons between the atoms, as in an electride, count as an atom's unless the density has a maximum there.", "The values leave out spin–orbit coupling."], "caution": "The crystal's structure or ground state is in some doubt; see the notes after the results.", "structure": {"cell": {"a": 4.54, "c": 5.589}, "sites": [["Mg", "1a", 0, 0, 0], ["Mg", "2d", "1/3", "2/3", 0.3468], ["Au", "2d", "1/3", "2/3", 0.8363]], "relaxed_in": "r²SCAN", "starting_structure": "a calculated one from the Alexandria database"}, "values": {"mean_charges_e": {"Mg": 1.55, "Au": -2.33}, "mean_basin_volumes_Å3": {"Mg": 6.9, "Au": 39.6}}, "ground_state": {"method": "r²SCAN", "program": "our DFT code", "energy_above_hull_meV_per_atom": 12, "magnetic_order": "none"}, "notes_on_the_results": {"notes": ["The remaining notes are on the crystal's structure and ground state.", "Learned potentials relaxed some other structures of this formula and put them higher, and DFT didn't calculate them, so one may still be lower."]}, "run_times": {"this_property": ["Our DFT code, r²SCAN single point with Bader charges (5 atoms, 972 k-points): 13 s on 4 vCPUs (AMD EPYC)."]}}